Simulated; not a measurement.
{"formula": "LiScPu2O8", "space_group": "Cmmm", "property": "relaxed structure and formation energy", "method": {"name": "r²SCAN", "program": "dft", "known_error": "On compounds of Pa to Cm in our tests, with or without rVV10, it missed over 50 measured formation enthalpies by 0.07 to 0.08 eV per atom and 147 volumes by 2.2% on average."}, "notes": ["A learned potential took the relaxation's first steps, and DFT finished it. No distortion of lower symmetry was looked for, except any that an order of spins or orbitals brings, so the crystal may be unstable against one.", "The values with spin–orbit coupling rest on a further run, with no atom moved and the spins started along c. All the others leave it out. With Pa to Cm we haven't tested the coupling's effect on the formation energy against measurement, and it can differ much between functionals and between programs.", "The hull is built from a list of measured and predicted phases of these elements, in the same method. Most of those were relaxed by a learned potential and then loosely by DFT, which in a few left the potential's cell as it was.", "In our tests the cohesive energies of 22 transition metals missed by 0.4 eV per atom on average, and a compound carries its elements' errors in proportion.", "In our tests the cohesive energies of Th to Cm missed by up to 1 eV per atom.", "The density takes Pu's mass number as 244.", "A label such as O1 counts that element's sites, in the structure's order.", "The formation energy is relative to bcc Li, hcp Sc (ferromagnetic in r²SCAN, unlike the real metal; the moments lower that metal by about 40 meV per Sc atom), distorted δ-Pu (not its usual form, antiferromagnetic in r²SCAN, unlike the real metal) and O₂ molecules.", "Our list of phases has no other structure of this formula, so none was compared.", "A partly filled 5f shell has several states in r²SCAN, and a calculation can end in one that is up to 0.1 eV per atom above the lowest, with another gap and another ranking of the magnetic orders.", "The moments on plutonium are the spins alone, without the orbital moment, which opposes the spin and is usually as large or larger. The real moments on plutonium, and their order, may be quite different, or they may vanish.", "Plutonium has no stable isotope, so this crystal is radioactive.", "Its gap is called direct or indirect in the zone of the magnetic cell, which is twice as large as the crystal's primitive cell and folds its bands. r²SCAN puts the filled 5f levels of plutonium too high and the empty ones too low, so the real gap may be much wider than r²SCAN's, as it was by 1.5 to 2 eV in our tests of three dioxides.", "r²SCAN can choose the wrong magnetic order, or give one to a crystal that really has none."], "caution": "Some of these results are doubtful; see the notes after them.", "values": {"formation_energy_eV_per_atom": -2.827, "energy_above_hull_meV_per_atom": 66, "cohesive_energy_eV_per_atom": 5.73, "band_gap_eV": 0.62, "gap_is_direct": false, "least_direct_gap_eV": 0.64, "density_g_per_cm3": 7.33, "volume_Å3_per_atom": 12.62, "magnetic_order": "antiferromagnetic", "kind_of_order_is_decided_in_this_method": true, "net_moment_μB_per_formula_unit": 0.0, "formation_energy_with_spin_orbit_eV_per_atom": -2.907, "band_gap_with_spin_orbit_eV": 0.58, "dimensions_of_bonding": 3, "is_polar": false, "nearest_neighbours_Å": {"Pu–O": 1.91, "Sc–O": 2.05, "Li–O": 2.1}, "neighbours": {"Li": "6 O (2 at 2.10 and 4 at 2.22 Å) [LiO₆ octahedron, angles 75 to 105°]", "Sc": "6 O (2 at 2.05 and 4 at 2.16 Å) [ScO₆ octahedron, angles 78 to 102°]", "Pu": "6 O (2 at 1.91, 2 at 2.11 and 2 at 2.19 Å) [PuO₆ octahedron, uneven bonds, angles 74 to 106°]", "O1": "1 Li at 2.10 Å and 2 Pu at 2.11 Å", "O2": "1 Sc at 2.05 Å and 2 Pu at 2.19 Å", "O3": "1 Pu at 1.91 Å, 1 Sc at 2.16 Å and 1 Li at 2.22 Å"}, "shortest_distances_of_other_pairs_Å": {"Pu–Pu": 3.38, "Li–Sc": 3.43, "Li–Pu": 3.68, "Sc–Pu": 3.7}, "lowest_mixture_of_other_formulas": [{"formula": "PuO2", "space_group": "Fm-3m", "share_of_atoms": 0.375, "formation_energy_eV_per_atom": -3.581, "structure_is_from": "the Materials Project"}, {"formula": "Li2PuO4", "space_group": "Pnma", "share_of_atoms": 0.292, "formation_energy_eV_per_atom": -2.549, "structure_is_by_analogy": true}, {"formula": "Sc2O3", "space_group": "Ia-3", "share_of_atoms": 0.208, "formation_energy_eV_per_atom": -3.857, "structure_is_from": "the Materials Project"}, {"formula": "O2", "space_group": "C2/m", "share_of_atoms": 0.125, "formation_energy_eV_per_atom": -0.028, "structure_is_from": "the Materials Project"}], "energy_above_that_mixture_meV_per_atom": 66}, "structure": {"cell": {"a": 6.534, "b": 6.748, "c": 6.869}, "sites": [["Li", "2a", 0, 0, 0], ["Sc", "2d", 0, 0, 0.5], ["Pu", "4l", 0, 0.5, 0.2457], ["O", "4i", 0, 0.3112, 0], ["O", "4j", 0, 0.3033, 0.5], ["O", "8o", 0.2082, 0, 0.2562]], "relaxed_in": "r²SCAN", "before_relaxation": {"source": "a calculated one from the Alexandria database", "space_group": "Cmmm", "cell": {"a": 6.647, "b": 6.864, "c": 6.846}, "sites": [["Li", "2a", 0, 0, 0], ["Sc", "2d", 0, 0, 0.5], ["Pu", "4l", 0, 0.5, 0.247], ["O", "4i", 0, 0.3143, 0], ["O", "4j", 0, 0.3033, 0.5], ["O", "8o", 0.2085, 0, 0.2575]]}}, "notes_on_the_results": {"notes": ["Through its 6 O, Li shares edges with 2 Sc, and corners with 8 Pu. Through its 6 O, Sc shares edges with 2 Li, and corners with 8 Pu. Through its 6 O, Pu shares edges with 2 Pu, and corners with 4 Li and 4 Sc.", "In its magnetic order, a distortion strains the crystal by up to 0.7% and shifts atoms by up to 0.04 Å, which is averaged out in the structure that is given.", "Spin–orbit coupling changes the gap by at most a third, and on average narrows the direct gaps by under a third of the least one, so the bands are taken not to be inverted by it."]}, "run_times": {"relaxation_and_ground_state": ["The learned potential PET-OMat, first guess at the structure, which DFT may not use (12 atoms): 6 s on 4 vCPUs (AMD EPYC).", "r²SCAN single point, 7 runs (12 atoms): from 20 s (72 k-points, spin-polarised) to 46 s (192 k-points, spin-polarised, light settings) on 4 vCPUs (Intel Xeon), summing to 3.6 min.", "r²SCAN single point, 32 runs (spin-polarised): from 13 s (12 atoms, 72 k-points) to 85 s (48 atoms, 48 k-points, light settings) on 16 vCPUs, summing to 18 min.", "r²SCAN relaxation, 2 runs (spin-polarised): 43 s (12 atoms, 256 k-points, 7 steps) and 1.7 min (24 atoms, 72 k-points, 8 steps) on 16 vCPUs (AMD EPYC).", "r²SCAN single point with band energies, 4 runs (24 atoms, spin-polarised): from 17 s (54 k-points, bands at 15 k-points) to 59 s (120 k-points, bands at 139 k-points) on 16 vCPUs (Intel Xeon), summing to 2.5 min.", "r²SCAN+SOC single point with band energies, 2 runs (24 atoms, 54 k-points): 4.5 min (bands at 15 k-points) and 27 min (with a search for the band edges over many further k-points) on 16 vCPUs (Intel Xeon).", "Together these used 15 vCPU-hours."]}}